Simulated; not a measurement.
{"material": "amorphous Al₃₆Si₂₈Ti₂₂Y₁₄ oxide", "family": "silicate glasses and oxynitrides", "design": {"base": "Al", "second": "Si", "second_percent": 28, "third": "Y", "third_percent": 14, "fourth": "Ti", "fourth_percent": 22, "nitrogen": 0}, "nominal_atomic_percent": {"Al": 13.09, "O": 63.64, "Si": 10.18, "Ti": 8.0, "Y": 5.09}, "method": "One cell of this glass, which learned potentials quenched from the melt and DFT then relaxed. One cell's values scatter about the glass's. Springs kept the hot anions from pairing. So fast a quench leaves more disorder than a real glass has, and the composition may really crystallise or unmix. VASP then calculated the cells in r²SCAN+rVV10 at one k-point, without spin. A cell counts as relaxed if no force is over 0.15 eV/Å. A learned potential proposes how the ions follow a strain or a field, and directions in which it slides are pinned. That can leave one cell's modulus a fifth too high. The moduli are Voigt's averages, an upper bound. Neighbours are counted within 1.32 times the cation's usual distance to its three nearest anions, and their means are over the cations. The mean bond length averages each kind of bond's median. The formation energy is from the elements' crystals and molecules, whose runs had their own cutoff and k-meshes, with no correction. The electrons' responses are plain r²SCAN's. The spectrum is of independent electrons on a finer mesh, with the empty bands raised by HSE06's shift. Tauc's line is fitted where α is 30,000 to 200,000 per cm, and no gap is given where it ends well below the cells' lowest transitions. The index is at 633 nm, from ε∞ in a finite field, with that spectrum's dispersion.", "check_against_measurements": {"summary": "Against measurements on dense films and bulk glasses of oxides and oxynitrides, this method's mean error, and its root-mean-square error in a change, were: density 1% low and 5% (45 cases); Young's modulus 18% low and 21% (29 cases); index 1% high and 3% (34 cases); dielectric constant κ 3% low and 37% (76 cases); Tauc gap 13% low and 23% (31 cases, and 1 with no value). Over amorphous materials of all sorts, they were 1% high and 2% for 50 bond lengths, and 1% high and 13% for 53 coordination numbers. No formation energy or thermal conductivity was compared.", "properties": {"density": {"bar": "met", "least_change_taken_as_resolved": "12%"}, "Young's modulus": {"bar": "missed, with an error in a change of 21% (23% among films), against a bar of 11% and 64% for predicting no change", "least_change_taken_as_resolved": "26%"}, "refractive index": {"bar": "missed, with an error in a change of 4.1% among films, against a bar of 3.5% and 19% for predicting no change", "least_change_taken_as_resolved": "7%"}, "dielectric constant κ": {"bar": "missed, with an error in a change of 37% (45% among films), against a bar of 15% and 90% for predicting no change", "least_change_taken_as_resolved": "45%"}, "Tauc gap": {"bar": "missed, with an error in a change of 23%, against a bar of 9% and 39% for predicting no change", "least_change_taken_as_resolved": "26%"}, "mean bond length": {"bar": "missed, with an error in a change of 2.7% among films, against a bar of 2% and 22% for predicting no change", "least_change_taken_as_resolved": "4%"}, "mean coordination number": {"bar": "missed, with an error in a change of 13% (15% among films), against a bar of 10% and 69% for predicting no change", "least_change_taken_as_resolved": "17%"}}}, "atoms_in_the_cell": {"Al": 13, "O": 63, "Si": 10, "Ti": 8, "Y": 5}, "density_g_per_cm3": 3.331, "youngs_modulus_gpa": 95.929, "mean_coordination": 4.917, "mean_bond_length_angstrom": 1.908, "formation_energy_ev_per_atom": -3.233, "bulk_modulus_gpa": 59.439, "shear_modulus_gpa": 38.963, "failures": [], "structure_from_the_learned_potential": {"cubic_cell_side_angstrom": 10.722, "positions_angstrom": {"Al": [[2.1, 1.346, 6.094], [1.564, 6.869, 0.01], [7.04, 10.245, 5.833], [10.059, 4.932, 9.491], [10.368, 2.375, 5.766], [5.734, 7.996, 5.74], [5.231, 8.409, 3.025], [0.678, 5.176, 6.783], [0.533, 2.618, 8.897], [3.221, 2.524, 8.95], [8.659, 7.686, 4.297], [4.735, 3.496, 2.473], [8.711, 0.108, 1.79]], "O": [[10.287, 8.291, 4.236], [8.864, 1.749, 1.298], [5.686, 9.402, 4.493], [1.509, 8.664, 7.015], [8.431, 5.534, 9.381], [10.699, 5.993, 10.67], [3.895, 7.933, 5.999], [6.436, 1.079, 5.195], [7.511, 8.293, 10.061], [8.311, 1.172, 9.447], [3.426, 9.491, 8.284], [5.879, 6.985, 4.168], [0.404, 1.134, 9.913], [2.325, 4.798, 6.247], [7.268, 4.257, 6.986], [8.245, 7.328, 2.658], [0.53, 8.302, 9.618], [0.426, 0.702, 5.834], [3.046, 7.973, 0.309], [1.815, 9.14, 3.457], [10.07, 10.153, 8.411], [3.594, 2.36, 5.793], [1.945, 2.061, 7.764], [8.064, 8.811, 5.461], [4.818, 4.855, 5.976], [2.47, 5.46, 0.714], [7.535, 5.648, 1.048], [5.379, 5.153, 2.41], [6.324, 6.848, 7.107], [5.496, 9.694, 10.062], [0.01, 6.761, 7.296], [5.888, 7.938, 1.397], [3.337, 3.908, 3.58], [7.455, 4.07, 3.717], [3.062, 10.534, 5.892], [1.135, 2.754, 4.749], [10.152, 4.285, 5.906], [5.887, 5.116, 9.593], [9.869, 3.277, 10.086], [8.353, 0.211, 6.832], [8.296, 6.077, 4.864], [2.093, 10.202, 0.361], [2.124, 6.592, 8.926], [0.721, 7.605, 1.764], [6.013, 9.343, 7.034], [4.909, 7.34, 9.209], [7.338, 3.294, 10.592], [7.194, 10.147, 1.363], [9.967, 2.095, 7.613], [2.722, 1.386, 3.225], [0.444, 4.342, 8.295], [3.944, 3.418, 0.927], [4.165, 3.72, 8.032], [8.398, 0.409, 3.493], [3.923, 1.11, 9.615], [9.832, 9.783, 0.884], [5.739, 2.153, 2.96], [1.434, 6.515, 4.195], [4.31, 9.897, 2.297], [3.721, 7.462, 2.716], [1.994, 3.21, 10.041], [1.404, 3.332, 1.986], [8.757, 2.507, 5.065]], "Si": [[8.633, 2.332, 10.564], [1.082, 7.562, 8.23], [2.379, 3.835, 0.772], [2.063, 2.821, 3.41], [3.08, 9.147, 6.731], [7.309, 4.881, 10.347], [9.143, 0.76, 8.123], [3.619, 3.831, 6.469], [0.888, 7.786, 3.402], [6.532, 9.086, 0.433]], "Ti": [[7.047, 5.75, 3.012], [6.173, 8.238, 8.597], [7.426, 1.872, 3.882], [2.762, 9.046, 1.885], [8.357, 4.379, 5.461], [5.856, 5.111, 7.604], [0.314, 10.173, 10.253], [3.656, 10.139, 9.928]], "Y": [[4.471, 0.61, 4.123], [3.501, 6.046, 4.382], [9.25, 7.411, 0.684], [10.196, 9.551, 6.172], [4.522, 6.308, 0.503]]}}, "structure_relaxed_by_dft": {"cubic_cell_side_angstrom": 10.714, "positions_angstrom": {"Al": [[2.079, 1.327, 6.075], [1.545, 6.842, 0.05], [7.036, 10.243, 5.851], [10.019, 4.92, 9.471], [10.346, 2.348, 5.772], [5.736, 7.991, 5.745], [5.246, 8.441, 3.031], [0.667, 5.176, 6.77], [0.53, 2.625, 8.885], [3.218, 2.561, 8.907], [8.637, 7.679, 4.284], [4.707, 3.494, 2.491], [8.761, 0.116, 1.821]], "O": [[10.262, 8.294, 4.224], [8.843, 1.765, 1.329], [5.674, 9.416, 4.512], [1.527, 8.655, 7.052], [8.387, 5.505, 9.347], [10.664, 5.979, 10.647], [3.904, 7.928, 6.013], [6.443, 1.089, 5.219], [7.535, 8.287, 10.062], [8.316, 1.147, 9.465], [3.461, 9.53, 8.283], [5.901, 7.01, 4.157], [0.411, 1.147, 9.909], [2.308, 4.795, 6.213], [7.256, 4.21, 6.94], [8.246, 7.272, 2.646], [0.54, 8.288, 9.647], [0.405, 0.666, 5.847], [3.012, 7.933, 0.363], [1.775, 9.175, 3.39], [10.097, 10.134, 8.431], [3.582, 2.334, 5.758], [1.938, 2.062, 7.745], [8.036, 8.8, 5.45], [4.816, 4.824, 5.896], [2.457, 5.436, 0.751], [7.372, 5.647, 1.006], [5.292, 5.171, 2.47], [6.288, 6.82, 7.1], [5.545, 9.74, 10.063], [0.011, 6.766, 7.308], [5.889, 7.957, 1.403], [3.293, 3.876, 3.574], [7.448, 4.096, 3.697], [3.049, 10.513, 5.876], [1.121, 2.697, 4.75], [10.145, 4.265, 5.897], [5.831, 5.089, 9.511], [9.848, 3.268, 10.079], [8.361, 0.179, 6.854], [8.302, 6.092, 4.912], [2.173, 10.228, 0.309], [2.136, 6.571, 8.952], [0.677, 7.554, 1.763], [6.022, 9.325, 7.05], [4.933, 7.388, 9.262], [7.303, 3.276, 10.568], [7.266, 10.119, 1.372], [9.955, 2.085, 7.617], [2.695, 1.341, 3.205], [0.427, 4.342, 8.282], [3.928, 3.382, 0.943], [4.154, 3.73, 7.965], [8.4, 0.385, 3.522], [4.009, 1.196, 9.569], [9.899, 9.797, 0.917], [5.724, 2.168, 2.987], [1.451, 6.551, 4.202], [4.349, 9.927, 2.28], [3.725, 7.523, 2.749], [1.993, 3.215, 10.017], [1.373, 3.29, 1.972], [8.762, 2.504, 5.021]], "Si": [[8.611, 2.326, 10.572], [1.095, 7.546, 8.256], [2.366, 3.811, 0.777], [2.033, 2.777, 3.398], [3.09, 9.144, 6.744], [7.242, 4.862, 10.297], [9.154, 0.742, 8.139], [3.602, 3.822, 6.402], [0.873, 7.796, 3.384], [6.554, 9.092, 0.437]], "Ti": [[7.0, 5.747, 2.991], [6.225, 8.199, 8.584], [7.421, 1.855, 3.885], [2.796, 9.076, 1.875], [8.355, 4.382, 5.431], [5.837, 5.065, 7.545], [0.37, 10.176, 10.252], [3.739, 10.232, 9.901]], "Y": [[4.465, 0.624, 4.136], [3.512, 6.04, 4.342], [9.268, 7.437, 0.685], [10.181, 9.499, 6.191], [4.518, 6.323, 0.52]]}}, "run_times": ["melt and quench on the learned potential PET-MAD-S 1.6 (with VASP's single points, to correct its pressure), 6 runs (99 atoms): 7,253 to 11,744 s each on 4 vCPUs (AMD EPYC).", "r²SCAN+rVV10 relaxation in VASP, 6 runs (99 atoms): 243 to 1,991 s each on 16 vCPUs (AMD EPYC, Intel Xeon).", "r²SCAN response to a field in VASP, 4 runs (99 atoms): 758 to 2,874 s each on 16 vCPUs (AMD EPYC, Intel Xeon).", "r²SCAN+rVV10 force constants in VASP, 4 runs (99 atoms): 534 to 2,534 s each on 16 vCPUs (AMD EPYC).", "r²SCAN+rVV10 elastic constants in VASP, 6 runs (99 atoms): 659 to 1,482 s each on 16 vCPUs (AMD EPYC, Intel Xeon).", "HSE06 levels in VASP, 4 runs (99 atoms): 120 to 239 s each on 16 vCPUs (AMD EPYC, Intel Xeon).", "r²SCAN optical spectrum in VASP, 4 runs (99 atoms): 450 to 830 s each on 16 vCPUs (AMD EPYC, Intel Xeon)."]}